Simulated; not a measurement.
{"title": "SnH₄(g) → SnH₃* + H*, at the two atoms of one dimer (bare Ge and bare Sn) on otherwise H-covered Ge(001)-2×1", "sort": "dissociative adsorption", "process": "epitaxy on Ge from the vapour, or its doping, pretreatment or contamination", "equation": "SnH₄(g) → SnH₃* + H*", "surface": "H-covered Ge(001)-2×1: rows of dimers, eight to a cell. Each dangling bond bears H, except at the reacting site. The site is the two atoms of one dimer (Ge and Sn), which are bare. What it costs to uncover a site isn't counted. In the equation, * marks a group on the surface.", "molecules": ["stannane"], "series": [{"series": "dissociative adsorption, as the site's atoms change (reaction: SnH₄(g) → SnH₃* + H*; crystal: Ge; face: (001)-2×1; cover of the other sites: H; site: the two atoms of one dimer)", "what_changes": "the site's atoms", "here": "at the two atoms of one dimer (bare Ge and bare Sn)"}, {"series": "dissociative adsorption, as the reaction changes (crystal: Ge; face: (001)-2×1; cover of the other sites: H; at the two atoms of one dimer (bare Ge and bare Sn))", "what_changes": "the reaction", "here": "SnH₄(g) → SnH₃* + H*"}, {"series": "dissociative adsorption, as the cover of the other sites changes (reaction: SnH₄(g) → SnH₃* + H*; crystal: Ge; face: (001)-2×1; at the two atoms of one dimer (bare Ge and bare Sn))", "what_changes": "the cover of the other sites", "here": "H"}], "method": {"slab": "The slab has 7 atomic layers, and was built at the bulk's r²SCAN+rVV10 lattice constants. Its lowest two layers are held, as is the underside's ending of H. The top's reconstruction and cover were chosen, and weren't tested against others. For this record DFT relaxed all but the 64 held atoms of the slab's 158 (SnGe₁₁₁H₄₆), in a periodic cell of 16.00 by 16.00 Å at 90° (2.56 nm²) that is 25 Å high.", "dft": "Plane-wave PAW DFT in our DFT code, with a cutoff of 510 eV (around which the plane waves fade out), the single k-point (0.25, 0.25), Gaussian smearing of 0.02 eV and a dipole correction. Each gas is one molecule in a box, at the same cutoff. Structures were converged on r²SCAN+rVV10's own forces, to 0.03 eV/Å unless a doubt says otherwise, by our optimiser, in which a learned potential only chooses the next point. Each energy is then a single point with a search for lower electronic states, magnetic ones included. The values in HSE06-D3(BJ), rev-vdW-DF2 and RPBE are such single points on r²SCAN+rVV10's structures, and not those methods' own minima or saddles. RPBE has no dispersion term, so can put a state that dispersion binds, as it does a large adsorbed molecule, far too high.", "search": "Paths were searched with the potential PET-MAD (PET-MAD-S 1.6, learned from r²SCAN without spin), with D3(BJ) added. From 2 choices of reacting atoms it relaxed 98 poses with the bonds half made, tried to climb from 12 of them to saddles, and drove the bonds from 26 other starts, and found 18 paths, repeats included. The choices were of these sorts: SnH₃ goes to the Ge atom and H to the Sn atom; SnH₃ goes to the Sn atom and H to the Ge atom. 2 of the lowest paths were then tried in DFT. The record gives one that runs downhill from the gas if there is one, and otherwise the lowest, preferring those without side reactions. Each saddle has a negative curvature in DFT, and was followed down on both sides. A lower path, or another reaction altogether, may exist. Any barrier between the gas and the path's start wasn't searched for in DFT.", "clusters": "A value “on a cluster” is the slab's in HSE06-D3(BJ), plus the named method's less HSE06-D3(BJ)'s on H16Ge8Sn2, which is cut from each structure around the reacting atoms, with H on its 12 cut bonds. A gas is its own cluster. Those runs are our DFT code's, all-electron and scalar-relativistic, with the functionals in x2c-TZVPPall with added diffuse functions, and with no counterpoise correction. Whatever the cluster leaves out, such as most of a molecule's binding by dispersion, stays the hybrid's.", "zero_point_terms": "They are harmonic, from the vibrations of 11 atoms at and around the reacting bonds, with all the others held. Each is for r²SCAN+rVV10's own states, and needn't suit a method whose value is between others.", "warnings": "The optimiser's points go through the program's interface for dynamics, which can warn of a trajectory's energy whenever the search jumps to an unrelated structure. A real change of electronic state at a given structure shows against its single point, and is then listed as a doubt."}, "known_errors": ["This sort of step missed our check against measurements. Against 3 measured activation energies of hydrides' and HCl's sticking on Si(001) and Ge(001), with zero-point terms added and the lowest of our mechanisms for each, r²SCAN+rVV10 was off by 0.33 eV on average (98% of their mean size), and too low in each. On the same structures the error was 0.26 eV (77%) in HSE06-D3(BJ), 0.21 eV (62%) in rev-vdW-DF2, 0.19 eV (57%) in RPBE. An apparent activation energy of sticking is only a rough measure of the saddle's energy from the gas.", "In 94 random steps of this kind, a second search with two to four times the tries found a path more than 0.1 eV lower, or one with no barrier, in 6, where barriers averaged 1.0 eV. Six slower ones hadn't ended, and neither search can find a mechanism that wasn't among its routes.", "On our structures, mostly of non-metals, VASP's single points repeated 133 of r²SCAN+rVV10's barriers to 0.008 eV on average (1% of their mean size), and 159 reaction energies to 0.012 eV (1%). A finer k-mesh moved such values by under 0.01 eV on average (under 1%), and by 0.17 eV at most.", "Energies are electronic ones, extrapolated to no smearing, with no zero-point, thermal or entropy terms and no spin–orbit coupling. They hold for this slab and coverage, and the slab's size wasn't varied for this case."], "reacting_bonds": {"site_and_mechanism": "SnH₃ goes to the Sn atom and H to the Ge atom", "bonds_to_form": ["Sn159–Sn12", "H160–Ge11"], "bonds_to_break": ["Sn159–H160"]}, "outcome": "One saddle was found on the path. After that the atoms had to be dragged into the product's bonding, and fell out of it when they were let go, so the path's end is no minimum.", "values": [{"quantity": "barrier, for a part of the step", "definition": "The energy of the saddle less that of the adsorbed complex. The path itself starts 0.04 eV above the latter, and no barrier between those two was calculated.", "eV": {"r²SCAN+rVV10": 0.2, "HSE06-D3(BJ)": 0.24, "rev-vdW-DF2": 0.26, "RPBE": 0.18, "ωB97M-V on a cluster": 0.27}, "agreement": "The slab's 3 methods with dispersion span 0.06 eV, or 30% of r²SCAN+rVV10's value.", "zero_point_term_to_add_eV": {"r²SCAN+rVV10": -0.02}}, {"quantity": "saddle's energy from the gas, for a part of the step", "definition": "The energy of the saddle less that of the reactants apart. It's negative where the saddle lies below the gas's level.", "eV": {"r²SCAN+rVV10": -0.35, "HSE06-D3(BJ)": -0.42, "rev-vdW-DF2": -0.18, "RPBE": 0.24, "ωB97M-V on a cluster": -0.33}, "agreement": "The slab's 3 methods with dispersion agree on the sign, and span 0.24 eV, or 69% of r²SCAN+rVV10's value. RPBE, without dispersion, has the opposite sign to r²SCAN+rVV10.", "zero_point_term_to_add_eV": {"r²SCAN+rVV10": 0.01}}, {"quantity": "adsorption energy", "definition": "The energy of the adsorbed complex less that of the reactants apart. It's negative where the gas binds, before it reacts. Only places near the reacting sites were searched.", "eV": {"r²SCAN+rVV10": -0.55, "HSE06-D3(BJ)": -0.66, "rev-vdW-DF2": -0.44, "RPBE": 0.05, "ωB97M-V on a cluster": -0.6}, "agreement": "The slab's 3 methods with dispersion agree on the sign, and span 0.22 eV, or 40% of r²SCAN+rVV10's value. RPBE, without dispersion, has the opposite sign to r²SCAN+rVV10.", "zero_point_term_to_add_eV": {"r²SCAN+rVV10": 0.03}}, {"quantity": "reaction energy to the lowest product found", "definition": "The same equation's energy, to the lowest product of a separate search over sites and conformers, which a learned potential proposed and DFT relaxed. No path to that product was calculated. This case's series take this value. Its route or site, before it relaxed: SnH₃ goes to the Sn atom and H to the Ge atom. In it Ge11 is bonded to H160, Ge27, Ge23 and Sn12; Sn12 is bonded to Ge24, Ge28, Ge11 and Sn159; Sn159 is bonded to H161, H163, H162 and Sn12; H160 is bonded to Ge11.", "eV": {"r²SCAN+rVV10": -1.85, "HSE06-D3(BJ)": -1.96, "rev-vdW-DF2": -1.45, "RPBE": -1.11}, "agreement": "The slab's 3 methods with dispersion agree on the sign, and span 0.51 eV, or 28% of r²SCAN+rVV10's value. RPBE, without dispersion, has the same sign as r²SCAN+rVV10."}], "notes": ["Where two minima follow each other on the path, the saddle between them wasn't located. They can differ in conformation or in bonding.", "No rate is given, since the barrier or the vibrations that were calculated don't support one."], "states": {"about": "All of these are r²SCAN+rVV10's, unless a key names another method. An atom's number is its place in the cell, and a bonded neighbour is any atom within about 1.3 times the sum of the covalent radii, which at a saddle can be a mere contact. Energies count from the surface before the step, with any arriving gas far away. An imaginary wavenumber is from DFT's curvature along a direction that the optimiser's model gave, so its size is a lower limit. Stiff vibrations are the harmonic ones above 1300 cm⁻¹, of the atoms around the reacting bonds alone. Bader's charges are left out where their basins were doubtful, and on a slab with covalent bonds between like atoms, where their signs can mislead. Löwdin's are on another scale, and are too positive by the electrons that their orbitals miss, as their mean shows. A slab's gap and edges are those of the whole thin slab at its k-points, surface states and underside included, so they aren't the material's own. Those points omit Γ, so they can overstate even the slab's gap, and serve only to compare states. Where a molecule has no bound empty level, its LUMO is a state of its box. The dipole is the whole cell's, and is positive where its positive end is on top.", "in_order": [{"state": "the surface before the step", "is": "a minimum", "bonded_neighbours_Å": {"Ge11": "Ge23 2.43, Ge27 2.43, Sn12 2.73", "Sn12": "Ge28 2.71, Ge24 2.71, Ge11 2.73"}, "loewdin_charges_e": {"Ge11": 0.16, "Sn12": 0.08, "mean of all atoms": 0.03}, "gap_eV": {"r²SCAN+rVV10": 1.06, "HSE06-D3(BJ)": 1.44}, "band_edges_from_the_vacuum_eV": {"r²SCAN+rVV10": {"highest_filled": -5.06, "lowest_empty": -4.01}, "HSE06-D3(BJ)": {"highest_filled": -5.22, "lowest_empty": -3.78}}, "dipole_e_Å": 0.17}, {"state": "the arriving gas", "is": "a molecule of SnH₄", "lengths_Å": {"Sn159–H160": 1.7}, "stiff_vibrations_per_cm": [1944, 1950, 1950, 1950], "bonded_neighbours_Å": {"Sn159": "H160 1.70, H162 1.70, H163 1.71, H161 1.71", "H160": "Sn159 1.70"}, "loewdin_charges_e": {"Sn159": 0.6, "H160": -0.1, "mean of all atoms": 0.04}, "homo_lumo_gap_eV": {"r²SCAN+rVV10": 7.91, "HSE06-D3(BJ)": 8.1}}, {"state": "the adsorbed complex", "is": "a minimum off the path, the lowest that was found with the gas whole, which may lie at another site", "energy_eV": -0.55, "lengths_Å": {"Sn159–H160": 1.8, "H160–Ge11": 1.83, "Sn159–Ge11": 3.36}, "stiff_vibrations_per_cm": [1573, 1939, 1963, 1975], "bonded_neighbours_Å": {"Ge11": "H160 1.83, Ge27 2.45, Ge23 2.46, Sn12 2.77", "Sn159": "H162 1.70, H163 1.70, H161 1.70, H160 1.80", "H160": "Sn159 1.80, Ge11 1.83"}, "loewdin_charges_e": {"Ge11": 0.1, "Sn159": 0.73, "H160": -0.09, "mean of all atoms": 0.03}, "gap_eV": {"r²SCAN+rVV10": 1.41, "HSE06-D3(BJ)": 1.8}, "dipole_e_Å": 0.54}, {"state": "the path's start", "is": "a minimum", "energy_eV": -0.51, "lengths_Å": {"Sn159–Sn12": 4.13, "H160–Ge11": 1.84, "Sn159–H160": 1.8}, "other_bonds_since_the_reactants": "Ge11–Sn159 formed"}, {"state": "the saddle", "is": "a saddle", "energy_eV": -0.35, "lengths_Å": {"Sn159–Sn12": 3.54, "H160–Ge11": 1.63, "Sn159–H160": 2.15}, "angles_deg": {"H160–Sn159–Sn12": 86, "Sn159–H160–Ge11": 96}, "imaginary_wavenumber_per_cm": 155, "stiff_vibrations_per_cm": [1665, 1898, 1912, 1955], "bonded_neighbours_Å": {"Ge11": "H160 1.63, Ge23 2.45, Ge27 2.48, Sn159 2.83, Sn12 2.91", "Sn12": "Ge28 2.69, Ge24 2.71, Ge11 2.91", "Sn159": "H163 1.70, H162 1.71, H161 1.72, H160 2.15, Ge11 2.83", "H160": "Ge11 1.63, Sn159 2.15"}, "loewdin_charges_e": {"Ge11": -0.06, "Sn12": 0.08, "Sn159": 0.69, "H160": 0.0, "mean of all atoms": 0.03}, "gap_eV": {"r²SCAN+rVV10": 1.53, "HSE06-D3(BJ)": 1.9}, "dipole_e_Å": 0.48}, {"state": "intermediate 1", "is": "a minimum", "energy_eV": -1.23, "lengths_Å": {"Sn159–Sn12": 3.72, "H160–Ge11": 1.55, "Sn159–H160": 3.29}, "stiff_vibrations_per_cm": [1687, 1896, 1911, 2017], "bonded_neighbours_Å": {"Ge11": "H160 1.55, Ge27 2.44, Ge23 2.44, Sn159 2.60", "Sn12": "H162 2.01, Ge24 2.68, Ge28 2.68", "Sn159": "H163 1.71, H161 1.71, H162 1.79, Ge11 2.60", "H160": "Ge11 1.55"}, "loewdin_charges_e": {"Ge11": 0.01, "Sn12": 0.24, "Sn159": 0.59, "H160": -0.03, "mean of all atoms": 0.03}, "gap_eV": {"r²SCAN+rVV10": 1.59, "HSE06-D3(BJ)": 1.97}, "dipole_e_Å": 0.38, "other_bonds_since_the_reactants": "Ge11–Sn159 and Sn12–H162 formed, and Ge11–Sn12 parted"}, {"state": "the path's end", "is": "no minimum, but the point to which the atoms were dragged", "energy_eV": -1.18, "lengths_Å": {"Sn159–Sn12": 3.47, "H160–Ge11": 1.54, "Sn159–H160": 3.26}, "other_bonds_since_the_reactants": "Ge11–Sn159 and Sn12–H162 formed, and Ge11–Sn12 parted"}]}, "structures": {"about": "Positions in Å of the reacting groups and the atoms that hold them, with the vacuum along +z. The slab is periodic in its plane, so two bonded atoms may be printed a cell apart. The minima and saddles are r²SCAN+rVV10's.", "the path's start": "Ge11 8.90 8.00 15.13; Sn12 11.53 8.00 16.00; Ge23 8.10 5.96 14.04; Ge24 11.90 6.07 14.14; Ge27 8.10 10.05 14.04; Ge28 11.91 9.93 14.14; Sn159 8.09 7.76 18.28; H160 7.73 8.06 16.54; H161 6.52 7.57 18.91; H162 9.02 6.34 18.36; H163 8.88 9.15 18.83", "the saddle": "Ge11 8.71 7.98 15.24; Sn12 11.52 8.03 15.97; Ge23 8.10 5.94 14.03; Ge24 11.88 6.07 14.14; Ge27 8.13 10.07 14.04; Ge28 11.90 9.95 14.12; Sn159 8.68 7.45 18.01; H160 7.51 8.11 16.34; H161 7.13 6.95 18.53; H162 9.77 6.14 18.19; H163 9.16 8.90 18.76"}, "run_times": ["relaxations with the learned potential PET-MAD and D3(BJ) (158 atoms): 48 s on 8 vCPUs (AMD EPYC).", "r²SCAN+rVV10 relaxation in our DFT code, with the learned potential PET-MAD choosing the steps, 8 runs (158 to 163 atoms): 89 to 326 s each on 16 vCPUs (AMD EPYC, Intel Xeon).", "r²SCAN+rVV10 single point in our DFT code, with a search for lower electronic states, 12 runs (158 to 163 atoms): 179 to 866 s each on 16 vCPUs (AMD EPYC, Intel Xeon, Intel Xeon 6975P-C, Intel Xeon Platinum 8259CL).", "search for the step's paths with the learned potential PET-MAD and D3(BJ) (163 atoms): 3,688 s on 16 vCPUs (Intel Xeon).", "r²SCAN+rVV10 relaxation of a molecule in our DFT code, with the learned potential PET-MAD choosing the steps (5 atoms): 16 s on 8 vCPUs (AMD EPYC).", "r²SCAN+rVV10 single point of a molecule in our DFT code, with a search for lower electronic states (5 atoms): 17 s on 8 vCPUs (AMD EPYC).", "r²SCAN+rVV10 search for saddles and their ends in our DFT code, with the learned potential PET-MAD choosing the steps (163 atoms): 2,947 s on 16 vCPUs (AMD EPYC).", "rev-vdW-DF2 single point of a molecule in our DFT code, with a search for lower electronic states (5 atoms): 12 s on 8 vCPUs (AMD EPYC).", "RPBE single point of a molecule in our DFT code, with a search for lower electronic states (5 atoms): 8 s on 8 vCPUs (AMD EPYC).", "HSE06-D3(BJ) single point of a molecule in our DFT code, with a search for lower electronic states (5 atoms): 15 s on 8 vCPUs (AMD EPYC).", "rev-vdW-DF2 single point in our DFT code, with a search for lower electronic states, 2 runs (158 to 163 atoms): 252 to 492 s each on 16 vCPUs (AMD EPYC, Intel Xeon).", "RPBE single point in our DFT code, with a search for lower electronic states, 2 runs (158 to 163 atoms): 364 to 522 s each on 16 vCPUs (AMD EPYC 9755, Intel Xeon).", "HSE06-D3(BJ) single point in our DFT code, with a search for lower electronic states, 2 runs (158 to 163 atoms): 40 to 45 s each on one H100.", "rev-vdW-DF2 single points on 3 structures in our DFT code, with a search for lower electronic states (163 atoms): 617 s on 16 vCPUs (AMD EPYC).", "RPBE single points on 3 structures in our DFT code, with a search for lower electronic states (163 atoms): 1,586 s on 16 vCPUs (Intel Xeon).", "HSE06-D3(BJ) single points on 3 structures in our DFT code, with a search for lower electronic states (163 atoms): 112 s on one H100.", "r²SCAN+rVV10 force constants by finite differences in our DFT code, 4 runs (158 to 163 atoms): 2,272 to 3,006 s each on 16 vCPUs (Intel Xeon).", "r²SCAN+rVV10 force constants by finite differences in our DFT code (5 atoms): 55 s on 8 vCPUs (AMD EPYC).", "search for the lowest product with the learned potential PET-MAD and D3(BJ) (163 atoms): 360 s on 16 vCPUs (AMD EPYC).", "ωB97M-V single point in our DFT code, with a search for lower electronic states (163 atoms): 113 s on one H100.", "single points of a molecule or a capped cluster in HSE06-D3(BJ), ωB97M-V, r²SCAN+rVV10, in a triple-zeta basis, in our DFT code, 2 runs (5 to 21 atoms): 6 to 40 s each on 8 vCPUs (AMD EPYC).", "single points of a molecule or a capped cluster in HSE06-D3(BJ), ωB97M-V, r²SCAN+rVV10, in a triple-zeta basis, in our DFT code, 3 runs (26 atoms): 49 to 81 s each on 16 vCPUs (AMD EPYC 9755, Intel Xeon)."]}